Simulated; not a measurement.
{"property": "how strain changes a point defect's energies", "host": "rock-salt TiN", "formula": "TiN", "defect": "Si on a site of N", "symbol": "Si_N", "method": "Plane-wave PAW DFT, in a supercell of 128 sites with 6×6×6 k-points, Methfessel–Paxton smearing of 0.2 eV and the defect's own symmetry, at 0 K and without vibrations, dispersion or spin–orbit coupling. It started on that site and was rattled and relaxed, and no other site was searched. PBEsol relaxed the atoms to 0.005 eV/Å without strain, and to 0.01 at each strain of the series. r²SCAN and RPBE each moved the atoms again, without strain. Each method has its own lattice and elastic constants, and its cutoff's middle is 510 eV in PBEsol, 570 eV in r²SCAN and 510 eV in RPBE. Each relaxed cell was searched for lower electronic states of that symmetry. A strained one starts from the unstrained structure and magnetic order, so another form may come lower under strain. Dipoles come from the stress less the perfect supercell's, averaged over the defect's own symmetry.", "known_error": "On about 4×4×4 k-points the main method (PBEsol, or RPBE in Fe, Co and Ni) missed 63 measured volumes of solutes and vacancies in elemental metals by just over 25% of their mean size on average, with every clear sign right, which narrowly fails a mark that was set beforehand. It was worst in iron and for both vacancies that were checked, whose contractions came out about twice the measured ones. No compound was checked. The series' departures from straight lines depend on the k-mesh, and are unsure.", "definitions": "Strain and stress are positive in tension. The conventional cell's a lies along x and its b in the plane of x and y, and tensors are listed as xx, yy, zz, yz, xz and xy. The elastic dipole is minus the formation energy's slope in the strain, with the atoms' chemical potentials fixed. The relaxation volume is that energy's slope in the pressure, where 1 Å³ is 6.24 meV/GPa. It's the crystal's change of volume at a fixed number of sites. An atom's listed neighbours are only its nearest, and may leave out bonds that are over about a tenth longer. Under biaxial strain the crystal is a film on the named plane with a free face, and under uniaxial stress a bar along the named direction with free sides, both by linear elasticity.", "notes": [], "host_crystal": {"space_group": "Fm-3m", "a_b_c_Å": {"PBEsol": [4.204, 4.204, 4.204], "r²SCAN": [4.232, 4.232, 4.232], "RPBE": [4.274, 4.274, 4.274]}, "volume_per_atom_Å3": {"PBEsol": 9.29, "r²SCAN": 9.47, "RPBE": 9.76}, "bulk_modulus_GPa": {"PBEsol": 301, "r²SCAN": 296, "RPBE": 262}, "elastic_constants_in_PBEsol_GPa": {"C11": 644, "C12": 129, "C44": 173}}, "structure_in_PBEsol": {"point_group_within_0.04_Å": "m-3m", "in_words": "One Si has 6 Ti at 2.27 Å, and lies on a site of N, which in the perfect crystal has 6 neighbours at a mean 2.10 Å.", "nearest_atoms_Å": ["Si 0.00 0.00 0.00", "Ti -2.27 0.00 0.00", "Ti 0.00 0.00 -2.27", "Ti 0.00 2.27 0.00", "Ti 0.00 -2.27 0.00", "Ti 0.00 0.00 2.27", "Ti 2.27 0.00 0.00"]}, "Bader_charges_and_volumes_in_PBEsol": "Si -0.95 e and 14.9 Å³; the perfect host's N -1.73 e and 10.8 Å³; the perfect host's Ti +1.73 e and 7.8 Å³", "elastic_dipole_eV": {"PBEsol": [22.4, 22.4, 22.4, 0.0, 0.0, 0.0], "r²SCAN": [23.0, 23.0, 23.0, 0.0, 0.0, 0.0], "RPBE": [21.3, 21.3, 21.3, 0.0, 0.0, 0.0]}, "relaxation_volume_Å3": {"PBEsol": 11.9, "r²SCAN": 12.4, "RPBE": 13.0}, "slopes_of_the_formation_energy": {"meV_per_%_of_biaxial_strain": {"(0 0 1)": {"PBEsol": -358, "r²SCAN": -359, "RPBE": -329}}, "meV_per_%_of_strain_under_uniaxial_stress": {"[1 0 0]": {"PBEsol": -149, "r²SCAN": -147, "RPBE": -134}}}, "agreement_of_the_methods": "Each of the defect's volumes and slopes has 3 methods. Of the 3 that aren't close to zero, they agree on every sign, and their range is a median 9% of the largest size.", "series_in_PBEsol": {"hydrostatic_pressure": {"volume_change_%": [-1.5, 0.0, 1.5], "pressure_GPa": [4.67, 0.0, -4.36], "defect": {"change_in_formation_energy_meV": [340, 0, -332], "mean_distance_from_Si_to_its_6_nearest_Ti_Å": [2.257, 2.27, 2.283]}}, "biaxial_strain_on_(0 0 1)": {"strain_%": [-2.0, -1.0, 0.0, 1.0, 2.0], "stress_GPa": [-16.43, -7.69, 0.0, 6.76, 12.67], "volume_change_per_unit_strain": 1.6, "defect": {"change_in_formation_energy_meV": [764, 370, 0, -346, -669], "mean_distance_from_Si_to_its_6_nearest_Ti_Å": [2.243, 2.256, 2.27, 2.284, 2.298]}}, "uniaxial_stress_along_[1 0 0]": {"strain_%": [-1.0, 0.0, 1.0], "stress_GPa": [-6.35, 0.0, 5.67], "volume_change_per_unit_strain": 0.67, "defect": {"change_in_formation_energy_meV": [156, 0, -143], "mean_distance_from_Si_to_its_6_nearest_Ti_Å": [2.264, 2.27, 2.276]}}}, "run_times": ["PBEsol relaxation, in the DFT code (128 atoms): 37 s on 32 vCPUs (AMD EPYC).", "PBEsol relaxation and search for lower states of the perfect supercell, in the DFT code (128 atoms): 64 s on 32 vCPUs (AMD EPYC).", "PBEsol relaxation and search for lower states, in the DFT code (128 atoms): 300 s on 32 vCPUs (Intel Xeon).", "PBEsol relaxations and searches for lower states under strain of the perfect supercell, in the DFT code, 3 runs (128 atoms): 137 to 483 s each on 32 vCPUs (AMD EPYC).", "PBEsol relaxations and searches for lower states under strain, in the DFT code, 3 runs (128 atoms): 815 to 1,110 s each on 32 vCPUs (AMD EPYC, Intel Xeon).", "r²SCAN relaxation and search for lower states of the perfect supercell, in the DFT code (128 atoms): 95 s on 32 vCPUs (AMD EPYC).", "r²SCAN relaxation and search for lower states, in the DFT code (128 atoms): 425 s on 32 vCPUs (AMD EPYC).", "RPBE relaxation and search for lower states of the perfect supercell, in the DFT code (128 atoms): 60 s on 32 vCPUs (AMD EPYC).", "RPBE relaxation and search for lower states, in the DFT code (128 atoms): 570 s on 32 vCPUs (Intel Xeon)."]}